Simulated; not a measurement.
{"property": "adsorption energy", "adsorbate": "WCl5", "adsorbate_name": "tungsten pentachloride", "adsorbate_formula": "Cl5W", "surface": "α-cristobalite SiO₂(101) with 4.9 single silanols per nm²", "series": ["Adsorption of compounds of W on α-cristobalite SiO₂(101) with 4.9 single silanols per nm², changing the ligands", "Adsorption of the compounds MCl5 on α-cristobalite SiO₂(101) with 4.9 single silanols per nm², changing the central atom M", "Adsorption of WCl5 on hydroxylated crystalline oxides, changing the oxide", "Adsorption of WCl5 on hydroxylated SiO₂, changing its form and face", "Adsorption of WCl5 on the metals, nitrides and oxides that meet in selective deposition, changing the surface", "Adsorption of WCl5 on α-cristobalite SiO₂(101), changing how the surface is ended"], "definition": "The energy of the slab with one adsorbate, less those of the relaxed clean slab and the free adsorbate, so that a negative one means binding. It has no zero-point, thermal or spin–orbit term.", "method": "Plane-wave PAW DFT, with a dipole correction and Gaussian smearing of 0.01 eV, extrapolated to none. r²SCAN+rVV10 relaxed the slabs at a cutoff of 570 eV with the Γ point. rev-vdW-DF2, RPBE-D3, HSE06-D3 and ωB97M-V are self-consistent single points on those structures, at 510 eV (570 for ωB97M-V). D3 is the dftd3 library's, with zero damping for RPBE and Becke–Johnson damping for HSE06. The free adsorbate is in a box, at Γ. The DFT code's cutoffs are the middle of a smooth edge, and its single points have its search for lower electronic states. Its runs with the adsorbate are spin-polarised, with the total moment held.", "slab": "The slab was cut from the bulk crystal, with two sheets of tetrahedra. Its lowest layers are held at the bulk's places, and their cut bonds are capped with H. Its top was annealed with the learned potential PET-MAD-S 1.6, and r²SCAN+rVV10 then chose among several forms. Its cell has 64 O, 32 Si and 16 H, and one adsorbate on one side, which is 0.61 per nm².", "search": "The learned potential PET-MAD with D3 and another learned potential proposed poses from 208 starts and 48 further moves. DFT took a few steps in 11 trials, and went on to relax 6. The search was for the whole molecule, and didn't look for its reactions, whose products may lie much lower. One of DFT's starts was a structure from a separate study on the same slab. Whichever whole structure was lowest was relaxed further, with a tolerance of 0.005 eV/Å. Starts were put in contact, so a barrier may lie between the gas and a structure here.", "known_errors": "Against 14 measured energies of small molecules on hydroxylated silica, r²SCAN+rVV10 failed our check. It missed them by 0.51 eV on average (95% of their mean), mostly binding too strongly, and changes between like cases by 0.30 eV (326%). The other methods' errors in the energies were 83% in rev-vdW-DF2, 78% in RPBE-D3, 101% in HSE06-D3 and 93% in ωB97M-V. All but one of those cases set a powder against the best site of a small patch of glass, which has deep hollows and strained Si. They leave out additions across a Si–O bond, by a rule made after the first results. On quartz, the one crystal, r²SCAN+rVV10's error was 5%. None of those adsorbates had Cl or W. In 76 adsorptions of molecules on silicon and, less often, its oxide and nitride, mostly weak ones, the mean differences from our values corrected to CCSD(T) were 8% (0.05 eV) for r²SCAN+rVV10, 10% for rev-vdW-DF2, 12% for ωB97M-V, 15% for RPBE-D3 and 17% for HSE06-D3. In 70 random cases, two searches that were at least as thorough as this one differed by over 0.05 eV in five (by up to 1.2 eV, or about 50%), and in a sixth only one of them found a minimum with the molecule whole. So a lower structure is missed in a few per cent or more. In 25 cases, 1.3 to 2 times the area moved the energy by 0.02 eV on average (1%), and 0.19 at most. In 27 cases on nine crystalline faces, a slab half as thick again moved it by 0.01 eV on average (1%) and 0.08 at most, but on rutile TiO₂(110) the thickness moved it by up to 0.3 eV (12%).", "adsorption_energy_eV": {"r²SCAN+rVV10": -1.29, "rev-vdW-DF2": -1.08, "RPBE-D3": -0.9, "HSE06-D3": -1.43, "ωB97M-V": -1.27}, "agreement": "The 5 functionals agree on the sign. They span 0.53 eV, or 41% of r²SCAN+rVV10's value.", "in_r²SCAN+rVV10": {"geometry": {"about": "A bond here is a distance within 0.4 Å of the sum of two covalent radii, or 0.3 Å with H.", "binding": "Its W is bonded to 1 O of the surface. It accepts 4 hydrogen bonds. Within the slab 1 O–H bond opened and 1 O–H bond formed.", "bonds_to_the_surface": {"adsorbate W (which had bonds to 5 Cl) to surface O (which had bonds to 1 H and 1 Si)": {"ang": [1.87], "bond_index_ICOBI": [0.96]}}, "hydrogen_bonds_ang": [{"surface O–H···Cl": 1.85}, {"surface O–H···Cl": 1.99}, {"surface O–H···Cl": 2.2}, {"surface O–H···Cl": 2.48}], "height_of_its_lowest_Cl_over_the_outermost_O_ang": 1.13, "its_most_changed_bonds_free_and_adsorbed_ang": {"W–Cl": [[2.237, 2.505], [2.31, 2.414], [2.234, 2.294], [2.225, 2.273]]}, "largest_move_in_the_slab_but_for_H_ang": {"O": 0.25}, "shortest_distance_to_its_periodic_images_ang": 9.49}, "parts_of_the_energy_eV": {"straining_the_slab": 3.95, "straining_the_adsorbate": 1.3, "joining_the_two_in_those_shapes": -6.54}, "rVV10's_term_within_the_whole_eV": -0.45, "bader_charges_e": {"net_on_the_adsorbate's_atoms": -0.22, "at_its_closest_bonds_before_and_after": {"adsorbate W (which had bonds to 5 Cl)": [2.25, 2.46], "surface O (which had bonds to 1 H and 1 Si)": [-1.46, -1.37]}}, "dipole_of_the_free_adsorbate_debye": 0.58, "shift_of_the_vacuum_level_on_adsorption_eV": 0.49, "moments_muB": {"free_adsorbate": 1.0, "clean_slab": 0.0, "slab_with_the_adsorbate": 1.0, "of_which_on_the_adsorbate_by_hirshfeld": 0.99}, "vibrations": {"about": "Harmonic and unscaled. The slab is fixed but for atoms bonded to the adsorbate (unless 6.5 or more times as heavy as their partner), so some modes are partly the slab's. The zero-point change is with all of it fixed. The adsorbed list has only modes with over 12% of their kinetic energy on the adsorbate, so it may lack the W–O stretching against the surface, in which mostly the slab's lighter atom moves. Modes against the surface are rough, and those under 100 cm⁻¹ aren't listed.", "free_per_cm": [420, 410, 390, 362, 335, 188, 169, 166, 143, 108], "adsorbed_per_cm": [413, 388, 354, 336, 325, 288, 242, 211, 194, 180, 172, 150, 140, 122], "change_of_zero_point_energy_on_adsorption_eV": 0.03}, "other_relaxed_structures": [{"binding": "Its W is bonded to 1 O of the surface. It accepts 1 hydrogen bond.", "closest_bonds": ["adsorbate W (which had bonds to 5 Cl) to surface O (which had bonds to 1 H and 1 Si), 2.24 Å"], "energy_from_the_same_zero_eV": -1.09}], "structure": {"about": "In Å, from the slab's nearest atom, with z along the outward normal.", "cell_ang": [[12.857, 0.0, 0.0], [-2.052, 12.692, 0.0], [0.0, 0.0, 29.0]], "adsorbate": ["W -2.96 -1.33 0.79", "Cl -1.00 -2.72 0.51", "Cl -2.72 -1.59 3.04", "Cl -4.78 0.09 1.04", "Cl -1.42 0.64 1.00", "Cl -4.32 -3.15 0.53"], "nearest_atoms_of_the_slab": ["H 0.00 0.00 0.00", "O -2.87 -1.04 -1.05", "H 0.26 -1.50 -0.42", "H -2.62 2.12 -0.10", "H -5.80 1.82 -0.43", "O 0.64 -0.57 -0.60", "O 1.14 -4.17 -1.06", "O -3.22 2.68 -0.60", "O -2.07 -2.99 -2.65", "Si -2.97 -1.66 -2.56", "O -6.50 2.15 -1.01", "O -3.21 -5.36 -2.04", "H 2.04 -4.22 -0.71", "O -4.48 -2.07 -2.92", "O -0.41 0.88 -2.49", "O -5.77 0.15 -2.62", "O -6.96 -2.18 -2.03"]}}, "orbital_levels_from_the_vacuum_eV": {"about": "A thin slab's edges differ from a thick crystal's, and may be those of either face. An empty level within 1.2 eV of the vacuum is left out.", "r²SCAN+rVV10": {"clean_slab_over_the_whole_zone": {"highest_filled": -8.31, "lowest_empty": -1.59}, "free_adsorbate": {"highest_filled": -5.87, "lowest_empty": -5.34}, "with_the_adsorbate_on_the_mesh": {"highest_filled": -6.0, "lowest_empty": -5.0, "shares_of_those_on_the_adsorbate": [0.96, 0.87]}}, "HSE06": {"clean_slab_over_the_whole_zone": {"highest_filled": -9.17, "lowest_empty": -1.4}, "free_adsorbate": {"highest_filled": -6.64, "lowest_empty": -5.09}, "with_the_adsorbate_on_the_mesh": {"highest_filled": -6.75, "lowest_empty": -4.68, "shares_of_those_on_the_adsorbate": [0.96, 0.87]}}}, "runs_below": "They are those on the slab with its adsorbate, and any that ran out of memory. The references' had like inputs, and are left out with their warnings. The first steps were stopped after six on purpose, which the DFT code can call a failure.", "run_times": ["relaxations with a learned potential, and not DFT (118 atoms): 13 s on one shared H100.", "search for poses with the learned potential PET-MAD-S 1.6.0 and D3 (118 atoms): 1,343 s on 16 vCPUs (AMD EPYC).", "r²SCAN+rVV10 first steps from several poses in the DFT code, 3 runs (118 atoms): 528 to 843 s each on 8 vCPUs (AMD EPYC, Intel Xeon).", "r²SCAN+rVV10 relaxation, 7 runs (118 atoms): 128 to 645 s each on 8 vCPUs (AMD EPYC, AMD EPYC 9755).", "r²SCAN+rVV10 forces at displaced structures, for vibrations, in the DFT code (118 atoms): 5,251 s on 8 vCPUs (AMD EPYC 9755).", "r²SCAN+rVV10 single point, 2 runs (118 atoms): 513 to 641 s each on 8 vCPUs (AMD EPYC 9755).", "rev-vdW-DF2 and RPBE single points (118 atoms): 300 s on 8 vCPUs (AMD EPYC 9755).", "HSE06 single point (118 atoms): 1,637 s on 8 vCPUs (AMD EPYC 9755).", "run in the DFT code that needed more memory: 919 s on 8 vCPUs (AMD EPYC 9755).", "run in the DFT code that needed more memory: 1,476 s on 16 vCPUs (AMD EPYC 9755).", "ωB97M-V single point (118 atoms): 3,806 s on 32 vCPUs (AMD EPYC 9755)."]}